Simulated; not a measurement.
{"formula": "C6H16FeN2O6P2", "space_group": "P-1", "property": "refractive index and optical absorption", "method": {"name": "r²SCAN+rVV10 by independent particles, moved to HSE06's gap, without excitons, local fields, phonons or spin–orbit coupling", "program": "dft", "known_error": "In our tests on three crystals of molecules or rare-gas atoms the refractive index was 6 to 9% too high, partly because their relaxed cells are denser than the measured ones."}, "notes": ["The onsets rest on HSE06's gap, which is too narrow in such crystals, and leave out excitons, which lower a real edge and so take back much of that error, or reverse it. In our two tests, that gap lay 0.3 and 0.4 eV above the measured edge of absorption.", "Coordinates of k are in the reciprocal axes of the conventional cell.", "The remaining notes are on the crystal's structure and ground state.", "In a crystal of molecules, the gap in r²SCAN+rVV10 was typically 35 to 45% narrower than by G₀W₀ in our tests."], "caution": "Some of these results are doubtful; see the notes after them.", "structure": {"cell": {"a": 7.412, "b": 8.525, "c": 10.835, "alpha": 96.17, "beta": 104.46, "gamma": 110.45}, "sites": [["N", "2i", 0.1447, 0.3732, 0.0236], ["N", "2i", 0.265, 0.117, 0.9094], ["H", "2i", 0.0044, 0.6111, 0.4659], ["H", "2i", 0.0788, 0.9102, 0.4478], ["H", "2i", 0.116, 0.5761, 0.3453], ["H", "2i", 0.1186, 0.7512, 0.7026], ["H", "2i", 0.1662, 0.2097, 0.4314], ["H", "2i", 0.2193, 0.6745, 0.8844], ["H", "2i", 0.1771, 0.166, 0.1732], ["H", "2i", 0.3066, 0.8817, 0.4552], ["H", "2i", 0.3087, 0.7324, 0.174], ["H", "2i", 0.3733, 0.1786, 0.6294], ["H", "2i", 0.3858, 0.5116, 0.5999], ["H", "2i", 0.3654, 0.1919, 0.3218], ["H", "2i", 0.36, 0.9197, 0.1109], ["H", "2i", 0.4542, 0.7068, 0.8583], ["H", "2i", 0.3934, 0.9365, 0.7071], ["H", "2i", 0.542, 0.4627, 0.7303], ["Fe", "2i", 0.167, 0.2607, 0.9015], ["C", "2i", 0.031, 0.6468, 0.3764], ["C", "2i", 0.1479, 0.8401, 0.3976], ["C", "2i", 0.2031, 0.1306, 0.2682], ["C", "2i", 0.2903, 0.6528, 0.811], ["C", "2i", 0.3446, 0.8699, 0.1981], ["C", "2i", 0.3886, 0.4191, 0.6625], ["P", "2i", 0.1261, 0.8948, 0.2364], ["P", "2i", 0.2107, 0.4191, 0.7565], ["O", "2i", 0.0903, 0.186, 0.3382], ["O", "2i", 0.1219, 0.4431, 0.1161], ["O", "2i", 0.2432, 0.733, 0.7053], ["O", "2i", 0.3313, 0.2578, 0.5798], ["O", "2i", 0.3081, -0.0033, 0.919], ["O", "2i", 0.474, 0.0504, 0.6953]], "relaxed_in": "r²SCAN+rVV10", "starting_structure": "a measured one from the Crystallography Open Database"}, "values": {"refractive_index_at_long_wavelengths": 1.89, "electronic_permittivity": 3.58, "refractive_index_at_589_nm": 1.97, "refractive_index_at_589_nm_by_polarisation": {"at 41° from a": 1.73, "at 25° from c": 1.93, "at 32° from b": 2.23}, "birefringence_at_long_wavelengths": 0.393, "birefringence_at_589_nm": 0.499, "abbe_number": 13, "onset_of_direct_absorption_at_1_per_μm_eV": 3.41, "onset_above_band_gap_eV": 0.01, "onset_of_direct_absorption_at_10_per_μm_eV": 3.41, "direct_absorption_at_589_nm_per_μm": 0, "efficiency_of_an_ideal_solar_cell_0.5_μm_thick_by_direct_absorption_percent": 1.5}, "ground_state": {"method": "r²SCAN+rVV10", "program": "dft", "energy_above_hull_meV_per_atom": 426, "magnetic_order": "none"}, "notes_on_the_results": {"notes": ["Every transition is moved up by 0.97 eV, which makes the least direct gap 3.41 eV, as in HSE06. That is also its band gap, to within 0.02 eV.", "The transition across r²SCAN+rVV10's least direct gap, at a point near k = (0.38, −0.13, 0.12), is weak: its Kane energy 2|p|²/m is 0.24 eV, as a mean over polarisations. The first transition at that point whose mean Kane energy is 1 eV or more lies 1.00 eV higher. But absorption is strong just above that gap, so the transition across the least direct gap doesn't describe the edge.", "Some polarisation reaches 1 per μm at 3.41 eV, and at 4.35 eV all of them do, a spread of 0.94 eV. The first polarisation lies at 24° from b and the last at 44° from a, 86° apart. In between, the strongest absorption falls back to 0.76 per μm, at 3.62 eV.", "Up to 10 eV, the mean ε₂, smoothed by 0.1 eV, has peaks of 5.6 at 4.4 eV, 3.6 at 4.8 eV and 2.2 at 6.2 eV.", "If this gap lies between the filled and the empty d levels of Fe, HSE06 may overstate it, since in pyrite it sets such levels over 1 eV farther apart than GW does (Zhang and Jiang, 2021, Front. Chem. 9, 747972). The onsets would then be too high, and the index too low.", "The remaining notes are on the crystal's structure and ground state.", "Its volume ends 7% smaller than in the measured structure from which it began. The calculation leaves out thermal and zero-point expansion."]}, "run_times": {"this_property": ["HSE06 single point with band energies (66 atoms, 18 k-points, bands at 9 k-points): 50 s on 32 vCPUs (Intel Xeon).", "r²SCAN+rVV10 single point with independent-particle optics (66 atoms, 36 k-points, 274 bands, k·p interpolation between the k-points): 93 s on 16 vCPUs (Intel Xeon).", "r²SCAN+rVV10 single point with independent-particle optics (66 atoms, 36 k-points, 1 k-point for the optics, 94 empty bands): 99 s on 16 vCPUs (Intel Xeon).", "Together these used 78 vCPU-minutes."]}}